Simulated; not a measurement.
{"formula": "MnNiGa", "space_group": "P6_3/mmc", "property": "magnetic ground state among collinear orders", "method": {"name": "r²SCAN", "program": "dft", "known_error": "On metals of V to Ni other than oxides and halides in our tests, it told rightly whether a magnet has a net moment or is an antiferromagnet in 82 of 96, made strong magnets' net moments 14% too large on average, and gave moments to 13 of 22 that have no magnetic order. Its competing phases and elements may have used one too. Put on one zero, their energies agreed within 0.13 meV per atom in nine of ten, but about one magnetic run in fifty ended in another state."}, "notes": ["The moments are spins alone, and a site's is that within a sphere whose radius is about 0.4 of its atom's shortest bond.", "Moments that are too large can reverse the polarisation's sign, as they do in iron.", "In our tests r²SCAN made most magnetic metals' net moments too large, a few by over half. A weak moment can be several times too large, and even a large one may not be real.", "r²SCAN's large moments on Mn made several metals' volumes over 5% too large in our tests."], "caution": "Some of these results are doubtful; see the notes after them.", "values": {"magnetic_order": "ferromagnetic", "kind_of_order_is_decided_in_this_method": true, "net_moment_μB_per_formula_unit": 3.99, "magnetisation_T": 1.19, "site_moments_μB": {"Mn": 3.75, "Ni": 0.36, "Ga": -0.07}, "spin_polarisation_at_fermi_level_percent": -3, "list_of_orders": [{"order": "parallel spins", "energy_meV_per_magnetic_atom": 0}, {"order": "spins opposed in half of the Mn–Mn pairs at 2.67 Å and none at 4.10 Å", "energy_meV_per_magnetic_atom": 34}, {"order": "spins opposed in all of the Mn–Mn pairs at 2.67 Å and none at 4.10 Å", "energy_meV_per_magnetic_atom": 76}, {"order": "spins opposed in none of the Mn–Mn pairs at 2.67 Å and 2/3 at 4.10 Å", "energy_meV_per_magnetic_atom": 90}]}, "structure": {"cell": {"a": 4.106, "c": 5.329}, "sites": [["Mn", "2a", 0, 0, 0], ["Ni", "2c", "1/3", "2/3", 0.25], ["Ga", "2d", "1/3", "2/3", 0.75]], "relaxed_in": "r²SCAN", "starting_structure": "a calculated one from the Materials Project"}, "ground_state": {"method": "r²SCAN", "program": "dft", "energy_above_hull_meV_per_atom": 0}, "notes_on_the_results": {"notes": ["By their coarse meshes of k-points, the list's energies can be several meV off.", "The polarisation is averaged over about 0.1 eV, and is negative since it favours the minority spin.", "This is the lowest state found from seven collinear starts. The list's distances and energies, per Mn, are from rougher runs with fewer k-points, on the structure relaxed from parallel spins. With the two compared states relaxed and with the full k-points, the best other state of short period (spins opposed in all of the pairs at 2.67 Å and none at 4.10 Å) lies 77 meV per Mn higher. An order that turns over less often, as with two layers up and two down, or unevenly, as with one spin in four, lies closer to parallel spins, at +32 meV per Mn with the full k-points, but isn't counted as the best other state. The list leaves out further states, from +123 up."]}}